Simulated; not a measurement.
{"film": "amorphous In–Zn oxide (In:Zn = 1:1)", "defect": "one added H", "method": "Plane-wave PAW DFT in VASP 6.6.1, with the potentials In_d, Ga_d_GW, Zn, O and H, at 450 eV, in a periodic amorphous cell of about 72 metal atoms, made self-consistent at the one k-point (¼, ¼, ¼). Each run begins with a rough one in PBEsol, which in a charged cell gives a BRMIX warning, as it starts from neutral atoms. Every run is a single point at a structure that r²SCAN relaxed in our DFT code, in a cell that a learned potential had quenched. A defect's structure is a minimum from a search about one site. It needn't be the lowest there, nor its charge the stable one. The cell has one defect for about 100 O, and a uniform background cancels any charge. Its O are matched to the perfect film's by the least movement, which also names any vacant site, and a distance from the defect is from the nearest of that site and its H. r²SCAN and LAK are meta-GGAs, and HSE06 is a screened hybrid. A quadrupole coupling, as NMR sees it, is C_Q = eQV_zz/h, where V_zz is the largest principal value in size of the electric field gradient at the nucleus, with the atoms at rest and no spin. η is that tensor's asymmetry, from 0 to 1, and near 1 the sign of C_Q means little. Q is 2.85783 for ²H, −25.58 for ¹⁷O, 772 for ¹¹⁵In, 107 for ⁷¹Ga and 122 for ⁶⁷Zn, in mb (Pyykkö, Mol. Phys. 116, 1328, 2018), the last good to 8%. The cores are frozen, so their polarisation is left out. The atoms described are any H, any hydroxyl's O, the nearest metal to any H on metal and, where electrons are trapped, the nearby metal or pair of metals whose spheres gain most s electrons in r²SCAN. Beside an H, those must also match the metals that hold the electrons in our DFT code. If that leaves no O or no metal, the most changed one is added, which is that within 4 Å whose 1s level the defect moves most, up or down. In, Ga and Zn count as bonded to O within 2.65, 2.35 and 2.5 Å, and to H within 2.45, 2.2 and 2.25, and H to O within 1.3.", "film's_making": "The film is modelled by 7 cubic, periodic and stoichiometric cells of 162 atoms, with no surface and no hydrogen of their own. A learned potential cooled each from a melt, at 10 K/ps from 1,900 to 700 K, at no pressure. 5 more of this film's cells were dropped for beginning to crystallise. r²SCAN relaxed the cells to zero pressure, though a cube keeps a shear stress of about 1 GPa, and aged them: it put a vacancy (neutral, and +2) or a proton at each O, or a hydride beside each metal atom, relaxed, undid that and relaxed again, and kept any form that was over 0.04 eV lower with no O–O or metal–metal bond. A wider search can still find lower ones. A sputtered or ALD film isn't made so, and its structure may differ.", "known_errors": "Against PySCF's r²SCAN with all electrons in 11 small molecules, the gradients at In, Ga and Zn were on average 10 to 12% too small with the usual potentials, and 2 to 4% with semicore ones, which free the next s and p shells. With either they were about 4% too small at O, and 3% too large at H. In four cells of amorphous InGaZnO₄, semicore potentials raised In's by 10%, Ga's by 9% and Zn's by 4%. No value here is corrected for that. In five defects' cells with the usual potentials, a cutoff of 600 eV or four k-points moved an element's in r²SCAN by under 1% on average. No larger cell was tried, and no second code has repeated a film.", "lab_check": "Against seven measured couplings of Zn, Ga and O in crystalline oxides and hydroxides, r²SCAN's median miss was 20%, which misses our bar of 15%, LAK's 20% and HSE06's 18%. r²SCAN's were 20 to 26% too small at three Ga, 43% at the one Zn, and up to 17% too large at three O. With semicore potentials, which we tried afterwards, its median miss was 18%. We found none at In or H, or in a film.", "series": "Quadrupole couplings: added H atoms in amorphous In–Zn oxide (In:Zn = 1:1)", "cell": {"name": "cell 7, site 147, from a search of the whole cell", "atoms_with_no_defect": "In36 Zn36 O90", "side_Å": 12.81, "film's_density_g/cm³": 6.32}, "charge": "−1", "hydrogen_is": "a hydroxyl", "atoms_within_4_Å_of_the_defect_or_described_below,_by_their_numbers_in_this_cell,_xyz_in_Å": "H 162: 0.00 0.00 0.00; O 106: -0.10 0.29 0.94; O 79: -0.19 -0.61 -1.80; Zn 71: 1.77 -0.78 -1.55; Zn 50: -1.98 1.37 0.71; In 2: -0.21 -1.57 2.05; O 116: 2.03 -1.91 -0.01; In 18: 1.51 1.79 1.79; O 119: -1.68 2.27 -1.06; In 32: -0.46 1.18 -2.81; O 117: 1.41 2.82 -0.02; O 147: -1.80 -2.46 1.12; O 73: -3.32 0.07 0.04; In 25: 2.51 1.75 -1.67; Zn 38: -0.80 -2.32 -2.54; O 150: -1.43 2.24 2.43; O 87: 1.71 -1.74 2.85; O 82: 3.40 0.76 1.62; O 102: -1.28 -0.75 3.64; Zn 64: 1.52 -3.63 -0.66; O 113: 0.76 2.90 -2.63; In 10: -0.22 3.87 -0.95", "about_this_form": ["Unlike most, this form came from a search of the whole cell, and its H lies within 3.5 Å of the site.", "In r²SCAN this form's highest filled level lies over the conduction edge or within 0.3 eV of it, so in a larger cell the band may take its electrons.", "Its H is bonded as at charge +1, and metals nearby trap the two further electrons. Except in Ga-rich films with no In, such forms nearly always lie over their site's form at +1 in HSE06, even with the Fermi level at the conduction edge.", "The film doesn't go back once this defect is undone, so its changes include a lasting rearrangement."], "nuclei": [{"nucleus": "²H of atom 162", "is": "a hydroxyl's H", "neighbours_(and_how_many_O_each_metal_has)": "nearest O at 0.985 and 1.91 Å; its O has In at 2.17 Å (5 O), Zn at 2.18 Å (5 O), In at 2.36 Å (5 O)", "C_Q_MHz": {"r²SCAN": 0.239, "LAK": 0.238, "HSE06": 0.239}, "η": {"r²SCAN": 0.03, "LAK": 0.03, "HSE06": 0.03}}, {"nucleus": "¹⁷O of atom 106", "is": "a hydroxyl's O", "neighbours_(and_how_many_O_each_metal_has)": "In at 2.17 Å (5 O), Zn at 2.18 Å (5 O), In at 2.36 Å (5 O); H at 0.985 Å", "from_the_defect_Å": 0.98, "in_the_perfect_film": "Zn at 2.05 Å (4 O), Zn at 2.08 Å (4 O), In at 2.14 Å (5 O), In at 2.19 Å (5 O)", "moved_from_there_Å": 0.32, "in_the_perfect_film_in_r²SCAN": {"C_Q_MHz": -1.08, "η": 0.75}, "C_Q_MHz": {"r²SCAN": -4.89, "LAK": -5.15, "HSE06": -4.92}, "η": {"r²SCAN": 0.36, "LAK": 0.31, "HSE06": 0.4}}, {"nucleus": "¹¹⁵In of atom 25", "is": "a metal with a share of the trapped electrons", "neighbours": "O at 2.15, 2.26, 2.28 and 2.31 Å; nearest metal Zn at 2.63 Å", "from_the_defect_Å": 3.48, "in_the_perfect_film": "O at 2.06, 2.10, 2.16, 2.17 and 2.19 Å; nearest metal In at 3.07 Å", "moved_from_there_Å": 0.46, "s_electrons_gained_in_r²SCAN": 0.14, "in_the_perfect_film_in_r²SCAN": {"C_Q_MHz": -77, "η": 0.99}, "C_Q_MHz": {"r²SCAN": -231, "LAK": -248, "HSE06": -247}, "η": {"r²SCAN": 0.24, "LAK": 0.22, "HSE06": 0.23}}, {"nucleus": "⁶⁷Zn of atom 71", "is": "a metal with a share of the trapped electrons", "neighbours": "O at 1.93, 1.98 and 2.05 Å; nearest metal In at 2.63 Å", "from_the_defect_Å": 2.48, "in_the_perfect_film": "O at 1.93, 1.94, 1.94 and 2.08 Å; nearest metal In at 3.09 Å", "moved_from_there_Å": 0.98, "s_electrons_gained_in_r²SCAN": 0.06, "in_the_perfect_film_in_r²SCAN": {"C_Q_MHz": 21.6, "η": 0.42}, "C_Q_MHz": {"r²SCAN": -12.0, "LAK": -11.9, "HSE06": -12.0}, "η": {"r²SCAN": 0.73, "LAK": 0.86, "HSE06": 0.87}}], "other_atoms_within_4_Å": {"columns": "the atom (and its neighbours), its distance from the defect in Å, C_Q in MHz in the perfect film in r²SCAN, the same here in r²SCAN, LAK and HSE06, and η here in r²SCAN", "rows": ["O 79 (InZn2) 1.91 5.27 3.39 3.15 3.53 0.88", "Zn 50 (5 O, was 4 O) 2.51 -15.5 -18.8 -19.3 -19.6 0.65", "In 2 (5 O) 2.59 -182 -216 -216 -230 0.29", "O 116 (InZn2, was In2Zn2) 2.78 2.55 3.72 3.40 3.92 0.71", "In 18 (5 O) 2.95 177 282 281 298 0.89", "O 119 (In3Zn) 3.02 2.20 -1.98 -1.87 -2.11 0.83", "In 32 (5 O) 3.08 162 241 238 256 0.34", "O 117 (In3) 3.16 4.61 4.60 4.24 4.91 0.55", "O 147 (InZn2) 3.25 5.16 5.20 4.80 5.44 0.52", "O 73 (InZn3) 3.32 2.60 -2.65 -2.54 -2.66 0.84", "Zn 38 (4 O) 3.54 24.7 26.1 26.6 26.6 0.49", "O 150 (Zn4) 3.60 -2.06 1.81 1.77 1.82 0.90", "O 87 (In3Zn) 3.75 -2.39 -3.19 -3.07 -3.35 0.24", "O 82 (In3Zn) 3.84 2.04 1.98 1.91 2.08 0.94", "O 102 (InZn3) 3.93 -1.01 -0.66 -0.58 -0.79 0.67", "Zn 64 (4 O) 3.99 26.2 26.3 26.7 26.6 0.57", "O 113 (In4) 3.99 -3.13 -3.19 -3.01 -3.35 0.90", "In 10 (6 O) 3.99 228 208 206 221 0.27"]}, "run_times": ["r²SCAN ground state, with core levels and field gradients, in VASP, 2 runs (162 to 163 atoms): 622 to 746 s each on 16 vCPUs (AMD EPYC, Intel Xeon).", "LAK ground state, with core levels and field gradients, in VASP (163 atoms): 1,068 s on 16 vCPUs (AMD EPYC).", "HSE06 ground state, with core levels and field gradients, in VASP (163 atoms): 3,425 s on 16 vCPUs (AMD EPYC)."]}